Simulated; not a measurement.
{"formula": "WOCl4", "space_group": "I4", "property": "relaxed structure and ground state", "method": {"name": "PBE", "program": "VASP 6.6.1", "in_general": "The crystal is relaxed with density functional theory in VASP, a plane-wave PAW code, using PBE, a GGA functional, with spin. DFT starts from a learned potential's guess (PET-MAD or PET-OMat) where that lies near the starting structure, and from the starting structure too where the guess goes far. A few collinear magnetic orders are tried wherever a moment survives, and the relaxation keeps the starting symmetry unless such an order lowers it. All this is at 0 K, for perfectly ordered crystals, without zero-point energy, spin–orbit coupling, a Hubbard U or long-range dispersion forces. VASP gives the energies, forces and stresses, and our own optimiser moves the atoms and the cell, with the stress corrected for the finite cutoff."}, "caution": "Some of these results are doubtful; see the notes after them.", "structure": {"cell": {"a": 9.647, "c": 3.988}, "sites": [["W", "2a", 0, 0, 0], ["O", "2a", 0, 0, 0.4366], ["Cl", "8c", 0.0515, 0.769, 0.9223]], "relaxed_in": "PBE", "starting_structure": "a measured one from the Crystallography Open Database", "before_relaxation": {"space_group": "I4", "cell": {"a": 8.48, "c": 3.995}, "sites": [["W", "2a", 0, 0, 0], ["O", "2a", 0, 0, 0.455], ["Cl", "8c", 0.0669, 0.7416, 0.9211]]}}, "values": {"volume_Å3_per_atom": 30.93, "density_g_per_cm3": 3.06, "formation_energy_eV_per_atom": -1.244, "band_gap_eV": 1.92, "least_direct_gap_eV": 2.0, "magnetic_order": "none"}, "measured": ["Measured at an unlisted temperature: a = 8.480 Å and c = 3.995 Å (Hess and Hartung, Zeitschrift für anorganische und allgemeine Chemie 344, 157, 1966; COD 1537407). The relaxed volume is 29.2% larger. In the measured cell, the relaxed fractional coordinates put every atom within 0.27 Å of its measured place."], "notes_on_the_results": {"notes": ["Relaxed WOCl₄: space group I4, 6 atoms in the primitive cell, 30.93 Å³ per atom, 3.06 g/cm³", "Neighbours: W has 2 O at 1.74 and 2.25 Å and 4 Cl at 2.30 Å [WO₂Cl₄ octahedron, uneven bonds, angles 82 to 98°]. O has 2 W at 1.74 and 2.25 Å (180° apart). Cl has 1 W at 2.30 Å. The shortest W–W distance is 3.99 Å.", "The strongest bonds, judged by their lengths, form chains, and the shortest contact between those is Cl–Cl at 4.23 Å.", "Formation energy: −1.244 eV per atom, from bcc W (space group Im-3m), O₂ molecules and Cl₂ molecules.", "Magnetism: no moments survive from a start with parallel spins.", "Band gap (PBE): 1.92 eV, indirect, from the zone-boundary point k = (0.5, 0.5, 0.5) to Γ. The least direct gap is 2.00 eV, at Γ. Here k is in the reciprocal axes of the conventional cell."], "on_the_method": {"caveats": ["Its layers, chains or molecules are all but unbound in this functional, so its volume probably depends on where the relaxation stopped."]}}, "run_times": {"this_calculation": ["VASP, PBE single point (6 atoms, 45 k-points, spin-polarised, light settings): 19 s on 16 vCPUs (Intel Xeon).", "The learned potential PET-OMat, finite-difference Hessian to precondition DFT's relaxation, 3 runs (6 atoms): 11 to 12 s each on 4 vCPUs (AMD EPYC), summing to 34 s.", "VASP, PBE relaxation, 3 runs (6 atoms): from 46 s (24 k-points, 3 steps) to 90 s (45 k-points, 7 steps) on 16 vCPUs (AMD EPYC), summing to 3.6 min.", "VASP, PBE single point with band energies (6 atoms, 48 k-points, bands at 75 k-points): 35 s on 16 vCPUs (Intel Xeon).", "Together these used 74 vCPU-minutes."]}}